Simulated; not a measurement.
{"formula": "CoO", "space_group": "Fm-3m", "property": "relaxed structure and ground state", "method": {"name": "HSEsol", "program": "dft", "in_general": "The crystal is relaxed with density functional theory in a plane-wave PAW code, using HSEsol, a hybrid of PBEsol with a quarter of exact exchange at short range, with spin. DFT starts from a learned potential's guess (PET-MAD or PET-OMat) where that lies near the starting structure, and from the starting structure too where the guess goes far. A few collinear magnetic orders are tried wherever a moment survives, and the relaxation keeps the starting symmetry unless such an order lowers it. All this is at 0 K, for perfectly ordered crystals, without zero-point energy, spin–orbit coupling, a Hubbard U or long-range dispersion forces. Here r²SCAN relaxes each crystal first and searches its magnetic orders. HSEsol then relaxes it again on a coarser k-mesh, and its energy is corrected to the usual mesh by the change that r²SCAN shows between the two. In HSE06, where we tested it, that leaves an error of about 2 meV per atom in an insulator, and up to 20 in a metal. Where both functionals give a crystal no moments and a gap of over 0.15 eV, and r²SCAN shows that the coarser mesh displaces its structure, that is corrected in the same way.", "caveats": ["The hcp Co that was compared keeps the crystal's symmetry. In our tests in HSE06, a state of its d orbitals with lower symmetry lay up to 0.11 eV per atom below that, though still above fcc Co.", "HSEsol keeps HSE06's screening length, which HSE06's authors chose partly by its agreement with 13 solids' measured band gaps, and this crystal may have been among them."]}, "notes": ["The hcp Co that was compared keeps the crystal's symmetry. In our tests in HSE06, a state of its d orbitals with lower symmetry lay up to 0.11 eV per atom below that, though still above fcc Co."], "structure": {"cell": {"a": 4.202}, "sites": [["Co", "4a", 0, 0, 0], ["O", "4b", 0.5, 0.5, 0.5]], "relaxed_in": "HSEsol", "starting_structure": "a measured one from the Crystallography Open Database", "before_relaxation": {"space_group": "Fm-3m", "cell": {"a": 4.263}, "sites": [["Co", "4a", 0, 0, 0], ["O", "4b", 0.5, 0.5, 0.5]]}}, "values": {"volume_Å3_per_atom": 9.28, "density_g_per_cm3": 6.71, "formation_energy_eV_per_atom": -1.446, "band_gap_eV": 3.39, "least_direct_gap_eV": 4.02, "magnetic_order": "antiferromagnetic", "net_spin_moment_μB_per_formula_unit": 0.0, "largest_atomic_spin_moment_μB": 2.58}, "measured": ["Measured at an unlisted temperature: a = 4.263 Å (Sasaki et al., Proceedings of the Japan Academy Series B, 1979; COD 1533087). The relaxed volume is 4.2% smaller."], "notes_on_the_results": {"notes": ["Relaxed CoO: space group Fm-3m, 2 atoms in the primitive cell, 9.28 Å³ per atom, 6.71 g/cm³", "Neighbours: Co has 6 O at 2.10 Å [CoO₆ octahedron]. O has 6 Co at 2.10 Å. The shortest Co–Co distance is 2.97 Å.", "Formation energy: −1.446 eV per atom, from ferromagnetic fcc Co (space group Fm-3m; HSEsol puts this form 172 meV per atom lower than hcp Co) and O₂ molecules.", "Magnetism: antiferromagnetic, with no net moment. Spins are opposed in half of the Co–Co pairs at 2.97 Å and in all at 4.20 Å. The spins form alternating (111) layers, 2.4 Å apart. The pairs that O bridges at over 140° are Co–O–Co at 4.20 Å (180°), all opposed. The moments within atomic spheres, whose radii are about 0.4 of each atom's shortest bond and so grow with it, are Co ±2.58 μB. r²SCAN searched the magnetic orders from 15 collinear starts, and its best with opposed spins was then relaxed in HSEsol, as were parallel spins. In HSEsol it lies 78 meV per Co below them.", "This order strains the crystal by up to 0.2%, which is averaged out in the structure above.", "r²SCAN had relaxed the crystal to 9.46 Å³ per atom.", "Band gap (HSEsol): 3.39 eV, indirect. The least direct gap is 4.02 eV. That is in the zone of the magnetic cell, which is twice as large as the crystal's primitive cell and folds its bands. On this structure r²SCAN's gap is 0.81 eV, and its least direct gap is 1.39 eV."]}, "run_times": {"this_calculation": ["r²SCAN single point, 25 runs: from 1 s (2 atoms, 432 k-points, spin-polarised) to 97 s (4 atoms, 1,323 k-points, spin-polarised) on 4 vCPUs (Intel Xeon), summing to 7.2 min.", "r²SCAN single point (2 atoms, 22×22×22 k-mesh, spin-polarised): 23 s on 16 vCPUs (Intel Xeon).", "r²SCAN relaxation, 3 runs (2 atoms, spin-polarised): from 12 s (17×17×17 k-mesh, 5 steps) to 3.4 min (17×17×17 k-mesh, 10 steps) on 4 vCPUs (Intel Xeon), summing to 4.0 min.", "r²SCAN relaxation, 2 runs (spin-polarised): 10 s (4 atoms, 500 k-points, 5 steps) and 88 s (2 atoms, 23×23×23 k-mesh, 4 steps) on 16 vCPUs (Intel Xeon).", "r²SCAN relaxation, with its SCF unconverged (4 atoms, 500 k-points, spin-polarised): 17 s on 4 vCPUs (Intel Xeon).", "HSEsol single point, 4 runs (spin-polarised): from 19 s (4 atoms, 256 k-points) to 92 s (2 atoms, 8×8×8 k-mesh) on 16 vCPUs (Intel Xeon), summing to 2.6 min.", "PBEsol+U single point, 5 runs (spin-polarised): from 2 s to 8 s (both of those: 4 atoms, 64 k-points) on 4 vCPUs (Intel Xeon), summing to 22 s.", "PBEsol+U search for the lowest filling of the orbitals, 2 runs (spin-polarised, light settings): 4 s (2 atoms, 5×5×5 k-mesh) and 7 s (4 atoms, 64 k-points) on 4 vCPUs (Intel Xeon).", "HSEsol relaxation, 2 runs (spin-polarised): 63 s (4 atoms, 256 k-points, 4 steps) and 2.0 min (2 atoms, 8×8×8 k-mesh, 6 steps) on 16 vCPUs (Intel Xeon).", "r²SCAN single point with band energies, 3 runs (4 atoms, 1,323 k-points, spin-polarised): from 94 s (bands at 7 k-points) to 99 s (bands at 302 k-points) on 4 vCPUs (Intel Xeon), summing to 4.8 min.", "HSEsol single point with band energies (4 atoms, 196 k-points, bands at 3 k-points, spin-polarised): 24 s on 16 vCPUs (Intel Xeon).", "Together these used 3.3 vCPU-hours."]}}